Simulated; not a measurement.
{"formula": "TaCoB4", "space_group": "P6/mmm", "property": "optical response and colour of a metal", "method": {"name": "r²SCAN", "program": "dft", "known_error": "In our tests on 21 metals, its reflectance near 633 nm missed the measured one by 4 percentage points in the median, but by 19 to 28 in copper, TiN and AuAl₂, and in an earlier test by 38 in VN."}, "notes": ["The spectrum is that of independent particles, without local fields or spin–orbit coupling. The free electrons' damping isn't calculated, but taken as 0.1 eV. The transitions between bands are smeared by 0.1 eV, and their lifetimes, which would smooth peaks and dips, are left out.", "A reflectance is a flat surface's at normal incidence, and the colour is that of its mirror reflection in daylight. They and ε are means over polarisations. The film is free-standing and has that mean ε, and the sunlight is AM1.5G. The sphere is far smaller than the wavelength, and a value for a range is a mean over photon energy.", "The lowest plasmon is taken as the first energy at which ε₁ rises through zero with an ε₂ under 2, or under 5 if that zero is sharp. The strongest peak of energy loss can lie far higher. Over 8 eV ε₁ often grazes zero, so the plasmon can be many eV wide, and another zero could have counted. Its energy hasn't been tested against measurement.", "The remaining notes are on the crystal's structure and ground state.", "r²SCAN puts the magnetic metals Cr, Fe and Co too low in energy beside many of their compounds, so one that has been made can seem unstable, most of all where that element is among its competing phases."], "values": {"unscreened_plasma_energy_of_free_electrons_eV": 3.13, "least_unscreened_plasma_energy_over_polarisations_eV": 2.78, "polarisation_of_plasmon_and_onset": "along c", "lowest_plasmon_eV": 11.28, "interband_onset_eV": null, "reflectance_percent": {"450 nm": 47, "550 nm": 51, "633 nm": 53, "650 nm": 54}, "permittivity_at_633_nm": {"ε1": 2.8, "ε2": 22}, "interband_ε2": {"0.5 eV": 57, "0.75 eV": 50, "1 eV": 43, "1.25 eV": 34, "1.5 eV": 28, "2 eV": 21, "3 eV": 16, "5 eV": 9.8}, "colour_CIELAB": {"L*": 77, "a*": 2, "b*": 3, "C*": 4}, "sunlight_absorbed_by_an_opaque_piece_percent": 44, "daylight_through_a_10_nm_film_percent": 23, "width_of_hyperbolic_range_eV": 0.0, "absorption_of_a_small_sphere_in_water_um2_per_um3": {"400 to 700 nm": 13, "700 to 1350 nm": 4.4}, "mean_interband_ε2_from_800_to_2500_nm": 42}, "structure": {"cell": {"a": 3.074, "c": 5.935}, "sites": [["Ta", "1a", 0, 0, 0], ["Co", "1b", 0, 0, 0.5], ["B", "4h", "1/3", "2/3", 0.2738]], "relaxed_in": "r²SCAN", "starting_structure": "a calculated one from the Open Quantum Materials Database"}, "ground_state": {"method": "r²SCAN", "program": "dft", "energy_above_hull_meV_per_atom": 135, "magnetic_order": "none"}, "notes_on_the_results": {"notes": ["The free electrons' plasma energy is 3.13 eV (2.8 across c and 3.7 along c). The plasmon is given for light polarised along c, where the crystal conducts best. That polarisation's ε₁ first rises through zero at 0.52 eV, but with an ε₂ of 83 that is too damped to count as a plasmon. The lowest zero that is sharp, or has little loss, is the plasmon at 11.28 eV.", "Up to 8 eV, the mean ε₂ of the transitions between bands has a local peak of 11 at 6.4 eV. For light polarised along c, the ε₂ of the transitions between bands is already over 1 at 0.3 eV, the lowest energy that is looked at, so no onset is given. A clear window, in which it stays under 1 just above the plasmon, is looked for only where the plasmon lies under 5 eV.", "The absorption of a small sphere of it in water has no strong, clear peak between 0.5 and 5 eV, but rises to 43 μm² per μm³ by 5 eV. The sphere's plasmon needs ε₁ near −3.5 and a small ε₂.", "From 6.50 eV to 8 eV, the highest that is looked at, ε₁ is negative for one polarisation and positive for another, and that is the widest of several such stretches. But to count as hyperbolic it has to be larger in size than ε₂ in both, and no such range is 0.05 eV wide. Within that stretch it comes nearest at 6.84 eV, where ε is 3.0 + 9.4i across c and −2.8 + 11i along c."]}, "run_times": {"this_property": ["r²SCAN single point with independent-particle optics (6 atoms, 1,568 k-points, 52 bands, k·p interpolation between the k-points): 26 s on 4 vCPUs (AMD EPYC)."]}}